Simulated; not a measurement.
{"formula": "TaNbSi2Sb2", "space_group": "P4mm", "property": "orbital make-up of the electronic states", "method": {"name": "r²SCAN, with Löwdin's projections of the states", "program": "our DFT code", "known_error": "In our tests on 61 crystals, our DFT code and VASP agreed within 0.05 eV on a centre and 1 point on a share nine times in ten, but another choice of orbitals often changes a share by 10 to 60% of itself, and typically moves a centre by 0.1 eV, or by 0.3 for an early metal's d and 0.7 for a metal's p."}, "notes": ["Our DFT code projects the states on free atoms' orbitals, made orthogonal by Löwdin's method, and our own script averages over energy, so counts and shares are approximate.", "A shell's centre is the mean energy of the middle 80% of its filled states, over all its element's atoms, and its marks are the means around their 10% and 90% points. Its count includes its share of the bonds, so a formally empty shell has one too.", "Energies are from the Fermi level, and states are counted down to −17 eV. A shell may have gaps between its marks, so its centre is a mean and needn't be a level. Weight in a distant band can pull a mark far out, and the centre too.", "Densities of states are of both spins, and are converged to about 5%, except beside narrow peaks and in dips. Those at the Fermi level are averaged over about 0.1 eV, so beside a steep edge they take in its tail.", "The rest of the states lies in shells that aren't named, such as most elements' outer s, or in no orbital, as between the atoms. Most metals' empty p shells aren't projected on, so their neighbours' counts and shares take in part of that weight.", "These states are calculated without spin–orbit coupling, which would split Sb 5p and Ta 5d."], "structure": {"cell": {"a": 3.656, "c": 8.186}, "sites": [["Ta", "1a", 0, 0, 0], ["Nb", "1b", 0.5, 0.5, 0.4776], ["Si", "2c", 0.5, 0, 0.2377], ["Sb", "1a", 0, 0, 0.6217], ["Sb", "1b", 0.5, 0.5, 0.8553]], "relaxed_in": "r²SCAN", "starting_structure": "a calculated one from the Open Quantum Materials Database"}, "values": {"filled_shells": {"Ta 5d": {"electrons_per_atom": 4.4, "centre_eV": -3.01, "lower_mark_eV": -7.6, "upper_mark_eV": -0.9}, "Nb 4d": {"electrons_per_atom": 4.6, "centre_eV": -2.87, "lower_mark_eV": -7.3, "upper_mark_eV": -0.9}, "Si 3p": {"electrons_per_atom": 2.7, "centre_eV": -4.35, "lower_mark_eV": null, "upper_mark_eV": -2.0}, "Sb 5s": {"electrons_per_atom": 1.5, "centre_eV": -10.16, "lower_mark_eV": -12.4, "upper_mark_eV": -5.8}, "Sb 5p": {"electrons_per_atom": 3.3, "centre_eV": -3.94, "lower_mark_eV": -7.7, "upper_mark_eV": -1.8}}, "states_at_the_fermi_level_per_eV_per_atom": 0.17, "mean_states_per_eV_per_atom_in_ranges_from_the_fermi_level": {"−1.5 to 0 eV": 0.27, "−0.3 to 0 eV": 0.18, "0 to 0.3 eV": 0.2, "0 to 1.5 eV": 0.39}, "shares_at_the_fermi_level_percent": {"Nb 4d": 37, "Ta 5d": 31, "Sb 5p": 15, "Si 3p": 8, "Sb 5s": 2, "the rest": 6}, "states_at_the_fermi_level_per_eV_per_atom_of_its_element": {"Ta 5d": 0.32, "Nb 4d": 0.38, "Si 3p": 0.039, "Sb 5s": 0.013, "Sb 5p": 0.078}}, "ground_state": {"method": "r²SCAN", "program": "our DFT code", "energy_above_hull_meV_per_atom": 33, "magnetic_order": "none"}, "notes_on_the_results": {"notes": ["Part of Si 3p lies far down, among the s bands, which pull its lower mark down to −9.4 eV, so that isn't given as a value.", "Within 1.5 eV of the Fermi level the density of states, per eV and atom and averaged over about 0.1 eV, is highest (0.75) at the upper end of that range. Within 1.5 eV of the Fermi level it is lowest (0.16) at −0.05 eV."]}, "run_times": {"this_property": ["Our DFT code, r²SCAN single point with density of states (6 atoms, 500 k-points, 2,592-point k-mesh for the density of states): 2.0 min on 4 vCPUs (Intel Xeon)."]}}